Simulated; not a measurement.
{"formula": "Ba2LaWO6", "space_group": "P2_1/c", "property": "band gap and magnetic moments under pressure", "method": {"name": "r²SCAN+U (U = 3 eV on W), from cells of slightly less and more volume with the shape and atoms relaxed, at 0 K", "program": "dft", "known_error": "In our tests of r²SCAN on nine mostly stiff crystals without moments, the gap's dE/d ln V was on average 1.0 eV from the measured one and its dE/dP 7 meV per GPa, though a soft crystal's error per GPa can be many times that, and those tests say nothing of a magnet's slopes."}, "notes": ["The slopes leave out spin–orbit coupling, which can change them.", "The remaining notes are on the crystal's structure and ground state.", "The gap in r²SCAN+U may be too narrow, but a U on Mo or W can also open a gap in a crystal that is really a metal.", "The magnetic orders were compared without spin–orbit coupling, which is strong on W, and can change which is lowest.", "r²SCAN+U can choose the wrong magnetic order, or give one to a crystal that really has none.", "A U can give moments to a compound with one d electron that really has none, as it does the metal SrVO₃, and VO₂, whose ions really pair."], "caution": "Some of these results are doubtful; see the notes after them.", "structure": {"cell": {"a": 6.111, "b": 6.064, "c": 10.619, "beta": 125.26}, "sites": [["Ba", "4e", 0.2509, 0.0166, 0.7491], ["La", "2a", 0, 0, 0], ["W", "2d", 0.5, 0, 0.5], ["O", "4e", 0.2131, 0.0078, 0.2703], ["O", "4e", 0.274, 0.7042, 0.0306], ["O", "4e", 0.3369, 0.2481, 0.5302]], "relaxed_in": "r²SCAN+U (U = 3 eV on W)", "starting_structure": "a calculated one from the Alexandria database"}, "values": {"gap_slope_with_pressure_meV_per_GPa": -7.5, "gap_slope_with_log_volume_eV": 0.97, "least_direct_gap_slope_with_log_volume_eV": null, "log_moment_slope_with_log_volume": 0.41, "hydrostatic_bulk_modulus_GPa": 128}, "ground_state": {"method": "r²SCAN+U", "program": "dft", "energy_above_hull_meV_per_atom": 32, "band_gap_eV": 1.08, "band_gap_with_spin_orbit_eV": 1.08, "magnetic_order": "ferromagnetic", "kind_of_order_is_decided_in_this_method": false}, "notes_on_the_results": {"notes": ["With 2% less and more volume (steps of 0.02 in ln V), and the shape and atoms relaxed, in the same magnetic order, the pressure changes by +2.67 and −2.47 GPa, which is a bulk modulus of 128 GPa. Each 1% of volume changes a by 0.22%, b by 0.42% and c by 0.32%, and the angles too.", "The r²SCAN+U gap changes by −17 meV when squeezed and by +22 meV when stretched, so dE/d ln V is 0.97 eV and dE/dP is −7.5 meV per GPa.", "The least direct gap changes by −12 meV when squeezed and by +22 meV when stretched. Those make no single slope. The squeezed side alone gives a dE/d ln V of 0.59 eV and the stretched side 1.11, and neither counts as a result.", "The integral of the spin density's size, which is 0.11 μB per atom, changes by −0.94% when squeezed and by +0.68% when stretched, so d ln m/d ln V is 0.41. The net moment doesn't change.", "A slope of under 1 eV in the volume is within the method's error, so even its sign is unsure.", "The remaining notes are on the crystal's structure and ground state.", "The lowest calculated mixture of competing phases rests on the fitted energy of W, with which that metal's compounds are usually off by 0.1 eV for each of its atoms, and seldom by over 0.3. Alloys and other metal-rich compounds of W are left out in r²SCAN+U, and one of them might lower the mixture.", "The magnetic order is undecided, since the lowest states are too close to rank with confidence.", "The gap depends on the order: in r²SCAN+U and on the same k-points, another state, with opposed spins and no net moment, has a gap that is 0.21 eV wider."]}, "run_times": {"this_property": ["r²SCAN+U relaxation in a fixed cell, 9 runs (20 atoms, 108 k-points, spin-polarised): from 42 s (4 steps) to 2.9 min (5 steps) on 16 vCPUs, summing to 13 min.", "r²SCAN+U single point with band energies, 3 runs (20 atoms, 108 k-points, spin-polarised): from 24 s to 59 s (both of those: bands at 82 k-points) on 16 vCPUs, summing to 2.3 min.", "Together these used 4.2 vCPU-hours."]}}